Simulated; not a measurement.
{"formula": "MgMn2O4", "space_group": "Imma", "property": "magnetic ground state among collinear orders", "method": {"name": "r²SCAN+U (U = 1.7 eV on Mn)", "program": "dft", "known_error": "On oxides and halides with a U in our tests, it told rightly whether a magnet has a net moment or is an antiferromagnet in 158 of 184, missed measured ordered moments by 0.3 μB on average, and gave an order to 10 of 11 that really have none. Its competing phases and elements may have used any of our builds. Put on one zero, their energies agreed within 0.13 meV per atom in nine of ten, but about one magnetic run in fifty ended in another state."}, "notes": ["The moments are spins alone, and a site's is that within a sphere whose radius is about 0.4 of its atom's shortest bond.", "A label such as Mn1 counts that element's sites, in the structure's order.", "In our tests on oxides, the gap in r²SCAN with a U missed measured ones by 0.5 eV on average, and was about as often too wide as too narrow."], "caution": "Some of these results are doubtful; see the notes after them.", "structure": {"cell": {"a": 5.894, "b": 5.953, "c": 8.483}, "sites": [["Mg", "4a", 0, 0, 0], ["Mn", "4c", 0.25, 0.25, 0.25], ["Mn", "4e", 0, 0.25, 0.613], ["O", "8h", 0, 0.0331, 0.247], ["O", "8i", 0.2324, 0.25, 0.0286]], "relaxed_in": "r²SCAN+U (U = 1.7 eV on Mn)", "starting_structure": "a calculated one from the Alexandria database"}, "values": {"magnetic_order": "antiferromagnetic", "kind_of_order_is_decided_in_this_method": true, "net_moment_μB_per_formula_unit": 0.0, "site_moments_μB": {"Mn1": [2.71, -2.71], "Mn2": [3.92, -3.92], "O1": [0.04, -0.04]}, "list_of_orders": [{"order": "the ground state's order (spins opposed in none of the Mn1–Mn1 pairs at 2.95 Å, all of the Mn1–Mn2 pairs at 3.43 Å and none at 3.52 Å)", "energy_meV_per_magnetic_atom": -8.9}, {"order": "parallel spins", "energy_meV_per_magnetic_atom": 0}, {"order": "spins opposed in none of the Mn1–Mn1 pairs at 2.95 Å, all of the Mn1–Mn2 pairs at 3.43 Å and half at 3.52 Å", "energy_meV_per_magnetic_atom": 5.7}, {"order": "spins opposed in all of the Mn1–Mn1 pairs at 2.95 Å, half of the Mn1–Mn2 pairs at 3.43 Å and half at 3.52 Å", "energy_meV_per_magnetic_atom": 15.9}]}, "measured": ["Measured on MgMn2O4 (phase not stated): saturation moment per atom 0.029 μB (4.2 K, approximate)."], "ground_state": {"method": "r²SCAN+U", "program": "dft", "energy_above_hull_meV_per_atom": 28}, "notes_on_the_results": {"notes": ["By their coarse meshes of k-points, the list's energies can be several meV off.", "The crystal lies 28 meV per atom above another structure of this formula, a measured one (COD 1528844) in space group I4_1/amd.", "Spins are parallel out to 2.95 Å, and opposed in all of the Mn1–Mn2 pairs at 3.41 Å and in none at 3.52 Å. The spins form (001) layers 1.2 to 1.9 Å apart, three up and three down.", "This is the lowest state found from 13 collinear starts. The list's distances and energies, per Mn, are from rougher runs with fewer k-points, on the structure relaxed from parallel spins. With the two compared states relaxed and with the full k-points, this state lies 12.6 meV per Mn below parallel spins. The list leaves out further states, from +7.1 up."]}}